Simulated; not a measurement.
{"step": "SiClF2* → SiClF* + F*", "face": "PtSi(011)", "about": "Part of a network of reactions for the thermal atomic layer deposition of PtSi on itself. The slab was cut from the crystal at rev-vdW-DF2's lattice (a = 5.657, b = 3.626, c = 5.967 Å), and is 8.2 Å thick, with its lowest 50% of atoms held and Si outermost. In rev-vdW-DF2 it had the lowest surface energy of 37 endings of 9 low-index faces that aren't polar, each in its smallest cell, at chemical potentials midway between those of the film's equilibria with its two neighbouring solids. In rev-vdW-DF2's tests of this slab with Cl, CO and an adatom, a finer k-mesh than the energies' moved an energy of adsorption by up to 0.02 eV (1.4%), and more held layers by 0.11 eV (9.7%), where the percentages are of those energies' mean size.", "method": "Plane-wave PAW DFT in our DFT code. rev-vdW-DF2 made the structures and vibrations, from starts that learned potentials proposed, and r²SCAN+rVV10, optB88-vdW and RPBE are single points on those structures. optB88-vdW is close kin to rev-vdW-DF2, so their agreement shows little, and RPBE has no dispersion, so it binds large fragments too weakly. A star marks what is adsorbed. Each fragment is alone in its cell on a clean face, where a film that grows is crowded and rough. Energies are electronic, with no zero-point energy unless they say so. The slab is Pt48Si48, with its lowest 48 atoms held, in a cell of 1.58 nm² by 25 Å, with a dipole correction. Its k-mesh is 2×2 shifted for structures and 2×2 shifted for energies, which are extrapolated from a Gaussian smearing of 0.2 eV. Each energy had a search for lower electronic states. rev-vdW-DF2's also tested for a magnet, and the other methods have spin only where it found one. Wavenumbers are with the slab held still, so by the reduced mass the stretch of a bond to one of its atoms is too low, by up to about half where that atom is much the lighter. Reactants and products are each at their lowest found, and apart, from runs that aren't among those timed here. Atoms count as bonded within 1.22 times the sum of their covalent radii plus 0.1 Å, and hollows of different stacking aren't told apart.", "search": "The learned potential PET-MAD began 18 scans and 40 guesses with the bonds half made, and refined the lowest, which it also tried at 24 other places. Another learned potential climbed from 32 copies of the lowest tops. DFT tried 4 of the lowest paths, and a lower one may exist. Moves between sites and conformers are taken to be faster than the step. One calculator jumped between all these structures, which is the likely cause of any warning on its trajectory's energy.", "known_errors": ["Against 15 barriers of small molecules on Ru, Rh, Ir and NiAl, derived from measurements (three are those of functionals that match molecular beams, one of them RPBE), the mean absolute error was 0.41 eV (46% of the mean size) in rev-vdW-DF2, 0.50 (55%) in r²SCAN+rVV10, 0.35 (39%) in optB88-vdW and 0.16 (18%) in RPBE. On average rev-vdW-DF2 put the 7 from the gas 0.56 eV (77%) too low, the 5 splittings on the surface 0.29 eV (31%) too low and the 3 recombinations 0.28 eV (22%) too high. In rev-vdW-DF2, 29 differences between them of over 0.2 eV (0.87 on average) were 58% off, and 86% had the right sign. So rev-vdW-DF2 missed our pass mark (0.2 eV and 25%, with differences under 50% off and 85% right in sign). RPBE met it. Trends between faces are barely tested. No measured case had a halogen, a precursor or a large ligand, or was on Mo or a silicide.", "A random 162 steps were searched again on PET-MAD alone, about three times as hard and from another seed. In rev-vdW-DF2 its top was over 0.1 eV lower (about 14% of a typical barrier) in 24, and that much higher in 11. Only 10 of the lower ones were converged saddles that lead to the products, and those were at most 0.5 eV lower.", "As a test of the program alone, VASP made r²SCAN+rVV10 single points on the same structures for 1099 steps of smaller fragments without spin. Its barriers differed from our DFT code's by a mean 0.004 eV (0.6% of their mean size), and by at most 0.03."], "outcome": "The top is a saddle that was converged on DFT's forces, with a negative curvature along its mode. DFT relaxations from its two sides gave the structures before and after it. Those could stop at 0.05 eV/Å, so either may be a shelf and no true minimum.", "top_above_the_reactants_eV": {"rev-vdW-DF2": 0.62, "r²SCAN+rVV10": 0.73, "optB88-vdW": 0.65, "RPBE": 0.94, "range": "0.32 eV, 44% of their mean size (0.11 eV without RPBE)"}, "reaction_energy_eV": {"rev-vdW-DF2": -0.2, "r²SCAN+rVV10": -0.17, "optB88-vdW": -0.15, "RPBE": -0.03, "range": "0.17 eV, 124% of their mean size (0.05 eV without RPBE)", "signs": "too near zero to tell"}, "rates": {"about": "By transition-state theory, at kT/h over the highest in free energy of the top and the two sides, with no tunnelling, diffusion or count of equivalent paths. Where two fragments meet, a constant is per site, and is to be multiplied by both coverages. The adsorbate's atoms vibrate harmonically on a rigid slab, with imaginary modes and those under 50 cm⁻¹ raised to that, which understates the entropy of what is loosely bound.", "°C": [200, 300, 400], "forward": {"rev-vdW-DF2_zero_point_change_to_the_top_eV": -0.04, "rev-vdW-DF2_prefactor_over_the_top_at_300_°C_per_s": "2.5e+12", "log10_rate_constant_per_s": {"rev-vdW-DF2": [6.1, 7.3, 8.0], "r²SCAN+rVV10": [4.9, 6.3, 7.2], "optB88-vdW": [5.8, 7.0, 7.8], "RPBE": [2.7, 4.5, 5.7], "range": [3.4, 2.8, 2.3], "range_without_RPBE": [1.2, 1.0, 0.8]}}, "backward": {"rev-vdW-DF2_zero_point_change_to_the_top_eV": -0.01, "rev-vdW-DF2_prefactor_over_the_top_at_300_°C_per_s": "4.6e+12", "log10_rate_constant_per_s": {"rev-vdW-DF2": [4.0, 5.5, 6.6], "r²SCAN+rVV10": [3.2, 4.8, 6.0], "optB88-vdW": [4.2, 5.7, 6.7], "RPBE": [2.4, 4.2, 5.5], "range": [1.8, 1.5, 1.2], "range_without_RPBE": [1.0, 0.9, 0.7]}}}, "in_rev-vdW-DF2": {"apart": {"SiClF2*": "Si to 1 Si", "F*": "F to 1 Si", "SiClF*": "Si to 2 Pt and 1 Si"}, "along_the_path": {"before": {"eV_against_the_top_on_the_structures_mesh": -0.05, "parting_F1–Si2_Å": 1.83, "bonded": "F to 1 Si; Si to 1 Pt"}, "top": {"eV_against_the_top_on_the_structures_mesh": 0.0, "parting_F1–Si2_Å": 2.35, "bonded": "F to 1 Si; Si to 1 Pt"}, "after": {"eV_against_the_top_on_the_structures_mesh": -0.45, "parting_F1–Si2_Å": 3.29, "bonded": "F to 1 Si; Si to 2 Pt"}}, "at_the_top": {"bonds_to_the_slab_Å": {"F1–Si(s)": [1.68], "Si2–Pt(s)": [2.32]}, "own_bonds_Å": {"Si2–F3": 1.6, "Si2–Cl4": 2.05}, "bader_charge_e": -0.36, "bader_charges_e": {"F1": -0.87, "Si2": 2.07, "F3": -0.84, "Cl4": -0.72}, "work_function_eV": {"clean": 5.07, "with_it": 5.12}, "d_band_centre_of_the_bonded_atoms_when_clean_eV": -3.52, "largest_move_of_a_slab_atom_Å": 0.29, "wavenumbers_cm-1": "61i 37 71 90 123 168 184 215 289 523 554 851", "structure_Å": "F1 0.00 0.00 1.37; Si2 2.35 -0.17 1.39; F3 2.04 -1.36 2.41; Cl4 2.52 1.49 2.58; Si(s) -0.62 0.22 -0.18; Pt(s) 3.35 -0.58 -0.67"}}, "run_times": ["a search for a fragment's poses with the learned potential PET-MAD (100 atoms): 397 s on 16 vCPUs (AMD EPYC).", "a search for a step's saddles with the learned potential PET-MAD (100 atoms): 528 s on 16 vCPUs (Intel Xeon).", "rev-vdW-DF2 search for a saddle and its ends in our DFT code, with the learned potential PET-MAD choosing the steps, 2 runs (100 atoms): 379 to 789 s each on 16 vCPUs (AMD EPYC).", "rev-vdW-DF2 relaxation of a slab in our DFT code (96 atoms): 43 s on 16 vCPUs (AMD EPYC).", "rev-vdW-DF2 single point on a slab in our DFT code, with a search for lower electronic states, 3 runs (96 to 100 atoms): 25 to 295 s each on 16 vCPUs (AMD EPYC).", "r²SCAN+rVV10 single point on a slab in our DFT code, with a search for lower electronic states, 2 runs (96 to 100 atoms): 137 to 159 s each on 16 vCPUs (AMD EPYC).", "optB88-vdW single point on a slab in our DFT code, with a search for lower electronic states, 2 runs (96 to 100 atoms): 39 to 42 s each on 16 vCPUs (AMD EPYC).", "RPBE single point on a slab in our DFT code, with a search for lower electronic states, 2 runs (96 to 100 atoms): 25 to 35 s each on 16 vCPUs (AMD EPYC).", "searches for saddles and their ends with a learned potential, and not DFT (100 atoms): 16 s on one shared H100.", "rev-vdW-DF2 force constants of an adsorbate by finite differences in our DFT code (100 atoms): 743 s on 16 vCPUs (Intel Xeon)."]}